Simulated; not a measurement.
{"formula": "Sr2Ca3Au4", "space_group": "P2_1/c", "property": "orbital make-up of the electronic states", "method": {"name": "r²SCAN, with Löwdin's projections of the states", "program": "our DFT code", "known_error": "In our tests on 61 crystals, our DFT code and VASP agreed within 0.05 eV on a centre and 1 point on a share nine times in ten, but another choice of orbitals often changes a share by 10 to 60% of itself, and typically moves a centre by 0.1 eV, or by 0.3 for an early metal's d and 0.7 for a metal's p."}, "notes": ["Our DFT code projects the states on free atoms' orbitals, made orthogonal by Löwdin's method, and our own script averages over energy, so counts and shares are approximate.", "A shell's centre is the mean energy of the middle 80% of its filled states, over all its element's atoms, and its marks are the means around their 10% and 90% points. Its count includes its share of the bonds, so a formally empty shell has one too.", "Energies are from the Fermi level, and states are counted down to −12 eV. A shell may have gaps between its marks, so its centre is a mean and needn't be a level. Weight in a distant band can pull a mark far out, and the centre too.", "Densities of states are of both spins, and are converged to about 5%, except beside narrow peaks and in dips. Those at the Fermi level are averaged over about 0.1 eV, so beside a steep edge they take in its tail.", "The empty d shells of Sr and Ca are projected on for the shares, and not for the counts.", "The d shells of Sr and Ca are wide enough to take in part of the neighbours' states, so their weight at the Fermi level can be too high.", "These states are calculated without spin–orbit coupling, which would split Au 5d."], "caution": "Some of these results are doubtful; see the notes after them.", "structure": {"cell": {"a": 8.179, "b": 8.147, "c": 7.989, "beta": 109.4}, "sites": [["Sr", "4e", 0.3067, 0.1757, 0.4314], ["Ca", "2a", 0, 0, 0], ["Ca", "4e", 0.2526, 0.6698, 0.2525], ["Au", "4e", 0.0031, 0.127, 0.6274], ["Au", "4e", 0.4169, 0.5376, 0.6355]], "relaxed_in": "r²SCAN", "starting_structure": "a calculated one from the Alexandria database"}, "values": {"filled_shells": {"Au 5d": {"electrons_per_atom": 9.9, "centre_eV": -4.81, "lower_mark_eV": -5.4, "upper_mark_eV": -4.3}}, "states_at_the_fermi_level_per_eV_per_atom": 0.51, "mean_states_per_eV_per_atom_in_ranges_from_the_fermi_level": {"−1.5 to 0 eV": 0.4, "−0.3 to 0 eV": 0.48, "0 to 0.3 eV": 0.59, "0 to 1.5 eV": 0.87}, "shares_at_the_fermi_level_percent": {"Ca 3d": 26, "Sr 4d": 24, "Au 5d": 3, "the rest": 47}, "states_at_the_fermi_level_per_eV_per_atom_of_its_element": {"Sr 4d": 0.55, "Ca 3d": 0.4, "Au 5d": 0.034}}, "ground_state": {"method": "r²SCAN", "program": "our DFT code", "energy_above_hull_meV_per_atom": 0, "magnetic_order": "none"}, "notes_on_the_results": {"notes": ["Within 1.5 eV of the Fermi level the density of states, per eV and atom and averaged over about 0.1 eV, is highest (1.19) at +1.20 eV. Within 1.5 eV of the Fermi level it is lowest (0.35) at −0.45 eV.", "The rest of the states lies in shells that aren't named, such as most elements' outer s, or in no orbital, as between the atoms. At the Fermi level it is so large that the named shells are a poor description. Most metals' empty p shells aren't projected on, so their neighbours' counts and shares take in part of that weight."]}, "run_times": {"this_property": ["Our DFT code, r²SCAN single point with density of states, 2 runs (18 atoms, 5×5×5 k-mesh, 648-point k-mesh for the density of states): 97 s to 1.8 min each on 16 vCPUs (AMD EPYC).", "Of these, the runs added for the analysis of the shells (methods run: r²SCAN) used 29 vCPU-minutes.", "Of these, the runs added for the analysis of the Fermi level (methods run: r²SCAN) used 26 vCPU-minutes.", "A calculation may also rest on runs that weren't added for it."]}}